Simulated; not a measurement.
{"material": "ScSi on BAs(110)", "family": "semiconductors under one contact", "design": {"semiconductor": "BAs", "face": "(110)", "contact": "ScSi"}, "name": "ScSi on BAs(110)", "semiconductor": "BAs", "semiconductor_face": "(110)", "contact": "ScSi", "contact_structure": "CrB type", "contact_space_group": "Cmcm", "spin": "none, so any magnetic order is left out", "terminating_element": null, "segregated_element": null, "method": "Periodic cells of alternating semiconductor and contact, each with two interfaces and its own orientation of the contact, which takes the strain. The learned potential PET-MAD chose each cell's endings and arrangement. Our DFT code then relaxed all but the semiconductor's middle in r²SCAN (PAW, 480 eV). A barrier joins r²SCAN's Fermi level to the bulk's HSE06 band edges through the electrostatic potential in that middle, with spin–orbit coupling in the valence edge. It and the interface energy are means of the cell's two interfaces. The interface energy is against the bulk semiconductor and the strained contact, whose strain energy is the learned potential's, at the chemical potentials given, which are in the middle of any range that is left free, and against the pure element for any added atoms. That with no reservoir has each cell at the potentials that favour it least, of those that the two crystals allow. A relaxation has settled once its forces are under 0.12 eV/Å and the next step promises under 0.03 eV, or once they are under 0.35 eV/Å and two steps have gained under 0.03 eV.", "check_against_measurements": {"summary": "The calculated electron barriers were compared with 84 published values, for cleanly laid metals and a few silicides on 16 semiconductors, and their difference between two semiconductors under one contact was 0.42 eV off (root mean square), or 0.38 eV without two partly finished cases. Diamond, SiC, GaN and ZnO were then set aside, as their barriers had been 0.6 to 1.2 eV off in separate checks of changing the contact, and on the other eleven it was 0.30 eV off, against 0.58 eV for predicting none, with barriers that were 0.16 eV too low on average, and nearly 0.4 eV on ZnS, ZnTe and CdTe. The difference between two contacts on one III–V crystal was worse than predicting none, and so was that between two nitrides or other such compounds on Si or Ge. On Ge, counting a later comparison, six of the seven contacts that were calculated under 0.35 eV measure 0.49 to 0.60. The ordered alloys, InAs, GaSb, AlSb, AlP, BP, BAs, BeTe, CdSe, the polar faces of CdS, compound contacts on any of these but Si and Ge, hole barriers, interface energies and the effect of changing the face are unchecked.", "properties": {"electron barrier": {"bar": "missed, with an error in a change of 0.42 eV, against a bar of 0.40 and 1.50 for predicting no change, once two partly finished cases are counted", "least_change_taken_as_resolved": "0.45 eV"}}, "failed": {"a barrier's change between two contacts on one III–V crystal": "an error in a change of 0.22 eV, against a bar of 0.40 and 0.17 for predicting no change", "a barrier's change between two nitrides or other such compounds on Si or Ge": "an error in a change of 0.36 eV, against a bar of 0.40 and 0.26 for predicting no change"}}, "notes": ["with one cell, the barrier is that of the arrangement found, and another search could give a different one", "arsenic's chemical potential is against its layers as r²SCAN relaxed them, which lie much further apart than in grey arsenic", "every interface is clean and at 0 K; the search lets the outer 3 to 4 Å of each crystal mix, which for a reactive metal can take up most or all of the contact, as that may be only 11 Å thick", "the search is short and can miss the lowest arrangement, and the barriers have no image lowering or band bending", "the k-mesh is shifted to leave out the zone's centre, so states at a band's very edge aren't sampled; a negative barrier means that the Fermi level lies in the band, and its size is rough", "VASP supplied the band edges' small steps from the k-mesh to the true extrema, and the spin–orbit shift"], "caution": "Some of these results are doubtful; see the notes after them.", "electron_barrier_eV": 1.49, "hole_barrier_eV": 0.27, "hse06_band_gap_eV": 1.76, "interface_energy_J_per_m2": 0.31, "interface_energy_with_no_reservoir_J_per_m2": 1.05, "values_are": "means over the cells", "cells_without_a_result": 0, "barrier_standard_error_eV": 0.14, "barrier_standard_error_is": "from the 0.14 eV by which such a contact's cells usually scatter", "chemical_potentials_against_the_elements_eV": {"B": -0.1, "As": -0.1, "Sc": -0.89, "Si": -0.89}, "cells": [{"contact_face": "(110)", "contact_strains_percent": [6.7, 3.6], "area_angstrom2": 64.8, "formula": "As49B43Sc24Si18", "electron_barrier_eV": 1.49, "hole_barrier_eV": 0.27, "interface_energy_J_per_m2": 0.31, "rough_electron_barriers_at_the_semiconductors_upper_and_lower_faces_from_the_field_in_its_middle_eV": [1.56, 1.43], "k_mesh": [4, 4, 1], "largest_force_eV_per_angstrom": 0.044, "relaxation_settled": true, "thickest_mixed_layer_angstrom": 1.5, "contact_atoms": 42, "contact_atoms_over_3.6_angstrom_from_the_semiconductors": 24, "structure_from_the_learned_potential": {"lattice_angstrom": [[6.769, 0.0, 0.0], [0.0, 9.573, 0.0], [0.448, -0.443, 32.723]], "species": ["Si", "Si", "Si", "Si", "Si", "Si", "Sc", "Sc", "Sc", "Sc", "Sc", "Sc", "As", "As", "As", "As", "B", "As", "B", "B", "As", "As", "B", "As", "As", "B", "As", "B", "B", "As", "As", "B", "B", "As", "B", "As", "B", "As", "B", "As", "B", "As", "B", "As", "B", "As", "B", "As", "B", "As", "B", "As", "B", "As", "B", "As", "B", "As", "B", "As", "B", "As", "B", "As", "B", "As", "B", "As", "B", "As", "B", "As", "B", "As", "B", "As", "B", "As", "B", "As", "B", "As", "B", "As", "B", "As", "B", "As", "B", "B", "B", "As", "As", "As", "B", "As", "As", "As", "As", "B", "B", "B", "As", "Sc", "Sc", "Sc", "Sc", "Sc", "Sc", "As", "Si", "Si", "Si", "Si", "Si", "Si", "Sc", "Sc", "Sc", "Sc", "Sc", "Sc", "Si", "Si", "Si", "Si", "Si", "Si", "Sc", "Sc", "Sc", "Sc", "Sc", "Sc"], "cartesian_positions_angstrom": [[0.539, 5.798, -13.859], [2.861, 2.591, -13.75], [5.077, 9.066, -13.736], [0.492, 3.406, -13.159], [4.976, 6.635, -13.157], [2.814, 0.18, -13.087], [0.588, 8.16, -12.426], [2.794, 5.009, -12.392], [5.08, 1.867, -12.037], [6.16, 5.186, -11.161], [1.681, 1.789, -11.096], [4.001, 8.242, -10.874], [1.741, 6.669, -10.618], [6.403, 9.42, -10.453], [3.596, 3.652, -10.31], [6.403, 2.981, -9.71], [3.433, 0.086, -8.691], [5.034, 6.013, -8.581], [3.449, 4.664, -8.468], [6.651, 4.667, -8.418], [1.674, 5.763, -8.428], [1.709, 1.26, -8.412], [6.771, 0.106, -8.413], [5.12, 1.294, -8.246], [3.403, 8.41, -6.932], [1.702, 7.161, -6.852], [6.771, 8.34, -6.853], [5.079, 7.17, -6.847], [1.702, 2.412, -6.715], [3.391, 3.588, -6.712], [6.756, 3.593, -6.654], [5.068, 2.432, -6.602], [0.008, -0.034, -5.107], [5.072, 6.014, -5.099], [0.007, 4.834, -5.042], [5.071, 1.152, -5.035], [3.374, -0.035, -5.117], [1.706, 6.017, -5.089], [3.385, 4.814, -5.065], [1.693, 1.178, -5.07], [1.692, 2.393, -3.384], [0.0, 8.376, -3.384], [1.692, 7.18, -3.384], [0.0, 3.59, -3.384], [5.077, 2.393, -3.384], [3.384, 8.376, -3.384], [5.077, 7.18, -3.384], [3.384, 3.59, -3.384], [3.384, 4.786, -1.692], [1.692, 1.197, -1.692], [3.384, 0.0, -1.692], [1.692, 5.983, -1.692], [0.0, 4.786, -1.692], [5.077, 1.197, -1.692], [0.0, 0.0, -1.692], [5.077, 5.983, -1.692], [5.077, 7.18, 0.0], [3.384, 3.59, 0.0], [5.077, 2.393, 0.0], [3.384, 8.376, 0.0], [1.692, 7.18, 0.0], [0.0, 3.59, 0.0], [1.692, 2.393, 0.0], [0.0, 8.376, 0.0], [0.0, 0.0, 1.692], [5.077, 5.983, 1.692], [0.0, 4.786, 1.692], [5.077, 1.197, 1.692], [3.384, 0.0, 1.692], [1.692, 5.983, 1.692], [3.384, 4.786, 1.692], [1.692, 1.197, 1.692], [1.692, 2.393, 3.384], [0.0, 8.376, 3.384], [1.692, 7.18, 3.384], [0.0, 3.59, 3.384], [5.077, 2.393, 3.384], [3.384, 8.376, 3.384], [5.077, 7.18, 3.384], [3.384, 3.59, 3.384], [3.382, 4.78, 5.111], [1.693, 1.214, 5.054], [3.37, -0.0, 5.082], [1.686, 5.98, 5.082], [-0.011, 4.792, 5.077], [5.08, 1.168, 5.034], [0.025, 0.019, 5.047], [5.071, 5.989, 5.098], [5.041, 2.375, 6.662], [1.694, 2.416, 6.724], [5.111, 7.241, 6.761], [0.005, 8.432, 6.754], [6.718, 3.591, 6.78], [3.375, 8.365, 6.809], [1.673, 7.16, 6.811], [3.393, 3.606, 6.833], [4.986, 1.202, 8.394], [1.659, 1.199, 8.407], [1.739, 5.844, 8.446], [6.67, 4.77, 8.46], [6.703, 9.542, 8.498], [3.383, 9.524, 8.526], [5.299, 6.414, 8.642], [3.971, 4.435, 9.421], [1.679, 8.288, 9.756], [6.644, 2.179, 10.137], [5.32, 8.451, 10.626], [3.304, 1.362, 10.667], [0.327, 5.506, 10.69], [1.972, 3.53, 10.889], [3.058, 6.907, 11.902], [5.276, 3.674, 11.973], [0.933, 0.362, 11.965], [0.696, 7.599, 12.416], [5.361, 1.153, 12.451], [3.074, 4.529, 12.684], [3.169, 9.214, 13.443], [5.329, 6.122, 13.442], [0.882, 2.866, 13.404], [1.957, 6.17, 14.526], [4.303, 2.831, 14.522], [6.541, 9.254, 14.517], [6.582, 4.544, 15.423], [2.1, 1.333, 15.432], [4.334, 7.734, 15.457], [6.542, 2.085, 16.002], [1.99, 8.496, 16.031], [4.248, 5.269, 15.994], [4.328, 0.527, 16.97], [6.543, 6.946, 16.961], [2.077, 3.693, 16.944], [3.21, 6.939, 17.988], [5.472, 3.722, 18.007], [0.963, 0.58, 18.042]]}, "structure_relaxed_in_r2scan": {"lattice_angstrom": [[6.769, 0.0, 0.0], [0.0, 9.573, 0.0], [0.453, -0.41, 32.839]], "species": ["Si", "Si", "Si", "Si", "Si", "Si", "Sc", "Sc", "Sc", "Sc", "Sc", "Sc", "As", "As", "As", "As", "B", "As", "B", "B", "As", "As", "B", "As", "As", "B", "As", "B", "B", "As", "As", "B", "B", "As", "B", "As", "B", "As", "B", "As", "B", "As", "B", "As", "B", "As", "B", "As", "B", "As", "B", "As", "B", "As", "B", "As", "B", "As", "B", "As", "B", "As", "B", "As", "B", "As", "B", "As", "B", "As", "B", "As", "B", "As", "B", "As", "B", "As", "B", "As", "B", "As", "B", "As", "B", "As", "B", "As", "B", "B", "B", "As", "As", "As", "B", "As", "As", "As", "As", "B", "B", "B", "As", "Sc", "Sc", "Sc", "Sc", "Sc", "Sc", "As", "Si", "Si", "Si", "Si", "Si", "Si", "Sc", "Sc", "Sc", "Sc", "Sc", "Sc", "Si", "Si", "Si", "Si", "Si", "Si", "Sc", "Sc", "Sc", "Sc", "Sc", "Sc"], "cartesian_positions_angstrom": [[0.623, 5.823, -13.905], [2.92, 2.613, -13.801], [5.138, 9.067, -13.808], [0.559, 3.401, -13.178], [5.035, 6.62, -13.174], [2.848, 0.186, -13.106], [0.621, 8.17, -12.445], [2.875, 5.006, -12.428], [5.158, 1.783, -12.157], [6.279, 5.219, -11.208], [1.679, 1.852, -11.141], [4.006, 8.28, -10.892], [1.8, 6.659, -10.648], [6.405, 9.407, -10.468], [3.718, 3.685, -10.281], [6.171, 2.961, -9.718], [3.414, 0.059, -8.702], [5.018, 6.042, -8.585], [3.451, 4.692, -8.444], [6.607, 4.669, -8.43], [1.664, 5.745, -8.452], [1.689, 1.257, -8.447], [6.766, 0.096, -8.423], [5.093, 1.23, -8.21], [3.39, 8.396, -6.908], [1.692, 7.146, -6.852], [6.767, 8.337, -6.849], [5.072, 7.174, -6.83], [1.693, 2.409, -6.736], [3.384, 3.589, -6.712], [6.745, 3.584, -6.667], [5.058, 2.424, -6.604], [0.007, -0.034, -5.107], [5.068, 6.011, -5.095], [0.001, 4.828, -5.049], [5.068, 1.148, -5.027], [3.368, -0.037, -5.116], [1.701, 6.009, -5.087], [3.381, 4.811, -5.062], [1.69, 1.18, -5.079], [1.692, 2.393, -3.384], [0.0, 8.376, -3.384], [1.692, 7.18, -3.384], [0.0, 3.59, -3.384], [5.077, 2.393, -3.384], [3.384, 8.376, -3.384], [5.077, 7.18, -3.384], [3.384, 3.59, -3.384], [3.384, 4.786, -1.692], [1.692, 1.197, -1.692], [3.384, 0.0, -1.692], [1.692, 5.983, -1.692], [0.0, 4.786, -1.692], [5.077, 1.197, -1.692], [0.0, 0.0, -1.692], [5.077, 5.983, -1.692], [5.077, 7.18, 0.0], [3.384, 3.59, 0.0], [5.077, 2.393, 0.0], [3.384, 8.376, 0.0], [1.692, 7.18, 0.0], [0.0, 3.59, 0.0], [1.692, 2.393, 0.0], [0.0, 8.376, 0.0], [0.0, 0.0, 1.692], [5.077, 5.983, 1.692], [0.0, 4.786, 1.692], [5.077, 1.197, 1.692], [3.384, 0.0, 1.692], [1.692, 5.983, 1.692], [3.384, 4.786, 1.692], [1.692, 1.197, 1.692], [1.692, 2.393, 3.384], [0.0, 8.376, 3.384], [1.692, 7.18, 3.384], [0.0, 3.59, 3.384], [5.077, 2.393, 3.384], [3.384, 8.376, 3.384], [5.077, 7.18, 3.384], [3.384, 3.59, 3.384], [3.383, 4.784, 5.111], [1.692, 1.211, 5.056], [3.371, -0.006, 5.086], [1.687, 5.985, 5.085], [-0.007, 4.791, 5.077], [5.078, 1.169, 5.034], [0.017, 0.012, 5.05], [5.073, 5.989, 5.103], [5.048, 2.374, 6.652], [1.696, 2.423, 6.715], [5.115, 7.233, 6.772], [-0.002, 8.431, 6.76], [6.722, 3.59, 6.771], [3.377, 8.356, 6.81], [1.665, 7.161, 6.803], [3.404, 3.597, 6.835], [4.978, 1.218, 8.363], [1.667, 1.215, 8.392], [1.711, 5.866, 8.447], [6.645, 4.72, 8.496], [6.705, 9.556, 8.516], [3.389, 9.526, 8.535], [5.284, 6.407, 8.654], [3.893, 4.475, 9.452], [1.683, 8.299, 9.755], [6.635, 2.128, 10.144], [5.331, 8.439, 10.626], [3.318, 1.367, 10.671], [0.356, 5.496, 10.672], [1.925, 3.492, 10.933], [3.052, 6.896, 11.874], [5.219, 3.621, 11.942], [0.93, 0.341, 11.975], [0.696, 7.579, 12.423], [5.35, 1.131, 12.462], [3.036, 4.505, 12.679], [3.126, 9.174, 13.47], [5.275, 6.077, 13.439], [0.828, 2.846, 13.401], [2.026, 6.173, 14.536], [4.322, 2.862, 14.536], [6.602, 9.268, 14.527], [6.612, 4.567, 15.426], [2.123, 1.356, 15.449], [4.375, 7.748, 15.479], [6.544, 2.078, 16.043], [2.006, 8.48, 16.079], [4.26, 5.253, 16.056], [4.327, 0.532, 17.035], [6.556, 6.918, 17.013], [2.067, 3.696, 17.011], [3.284, 6.987, 18.053], [5.559, 3.758, 18.074], [1.039, 0.625, 18.092]]}}], "notes_on_the_results": {"notes": ["in cell 1 the two interfaces together are rich in the semiconductor's anions, as the search could choose among a face's endings and add atoms; a real contact with fewer to draw on could have another barrier", "at hole barriers under 0.23 eV the Fermi level is inside r²SCAN's own valence band, whose holes may hold the barrier up", "the search could add or remove atoms at the chemical potentials given, as if from a reservoir, and the interface energy includes what that gained; had the two crystals been their only source, with pure elements left over, the same cells would give 1.05 J/m², or less if those elements reacted in turn"]}, "run_times": ["structure search with the learned potential PET-MAD (134 atoms): 830 s on 16 vCPUs (AMD EPYC).", "r²SCAN relaxation in our DFT code (134 atoms): 139 s on 16 vCPUs (Intel Xeon).", "r²SCAN single point in our DFT code (134 atoms): 459 s on 16 vCPUs (AMD EPYC)."]}